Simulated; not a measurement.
{"formula": "SrPtPuO6", "space_group": "P-31c", "property": "electric field gradients and quadrupole couplings", "method": {"name": "r²SCAN", "program": "dft", "known_error": "In our tests on 74 crystals, none a known magnet or with a U, 83 quadrupole couplings lay typically 10% from the measured ones, but small ones can be far off, and in four salts with nearly degenerate d orbitals Fe's Mössbauer splittings were mostly 1.6 to 3 times too large."}, "notes": ["The gradients are for atoms at rest. Vzz is the tensor's principal value of largest size. A coupling is the size of eQVzz/h, for the isotope's tabulated quadrupole moment Q (Stone, IAEA, INDC(NDS)-0833, 2021).", "Spin–orbit coupling is left out, which can move the gradients at and beside Pt and Pu. In our tests it moved some heavy elements' by next to nothing, and Bi's in Bi₂Se₃ by over half.", "The remaining notes are on the crystal's structure and ground state.", "A partly filled 5f shell has several states in r²SCAN, and a calculation can end in one that is up to 0.1 eV per atom above the lowest, with another gap and another ranking of the magnetic orders.", "r²SCAN puts the filled 5f levels of plutonium too high and the empty ones too low, so the real gap may be much wider than r²SCAN's, as it was by 1.5 to 2 eV in our tests of three dioxides.", "r²SCAN can choose the wrong magnetic order, or give one to a crystal that really has none."], "caution": "The crystal's structure or ground state is in some doubt; see the notes after the results.", "structure": {"cell": {"a": 5.311, "c": 11.055}, "sites": [["Sr", "2b", 0, 0, 0], ["Pt", "2c", "1/3", "2/3", 0.25], ["Pu", "2d", "2/3", "1/3", 0.25], ["O", "12i", 0.0094, 0.3632, 0.1479]], "relaxed_in": "r²SCAN", "starting_structure": "a calculated one from the Alexandria database"}, "values": {"sites": {"Sr": {"Vzz_1e21_V_per_m2": -6.42, "asymmetry": 0.17, "isotope": "87Sr", "quadrupole_coupling_size_MHz": 47.4, "highest_NQR_line_MHz": 7.88}, "Pt": {"Vzz_1e21_V_per_m2": null}, "Pu": {"Vzz_1e21_V_per_m2": null}, "O": {"Vzz_1e21_V_per_m2": 10.8, "asymmetry": 0.61, "isotope": "17O", "quadrupole_coupling_size_MHz": 6.67, "highest_NQR_line_MHz": 1.88}}}, "ground_state": {"method": "r²SCAN", "program": "dft", "energy_above_hull_meV_per_atom": 72, "magnetic_order": "ferromagnetic", "kind_of_order_is_decided_in_this_method": false}, "notes_on_the_results": {"notes": ["In 10²¹ V/m², Vzz comes out as −4.12 (asymmetry 0.48) at Pt. That isn't given as a value, since it's what is left of large parts that cancel, on which our codes have disagreed.", "In 10²¹ V/m², Vzz comes out as +15.6 (asymmetry 0.60) at Pu. That isn't given as a value, since the f shell may be partly filled, and this calculation can't be relied on for which of its orbitals are filled.", "By Löwdin's projections, O's p orbital along the axis of Vzz holds 1.44 electrons, and the two across it 1.67 each on average. These counts move charge from anions to cations, so they compare only between sites with like neighbours, and to about 0.03 electron. In our tests such counts followed large changes of a gradient, but not always those of about 10%.", "The gradients are those of the magnetic state, whose order, uneven filling of the orbitals or slight distortion can give a site a gradient or an asymmetry that the structure's symmetry forbids. Where it makes a site's atoms differ, the largest is given. Vzz runs from +10.1 to +10.8 at O. An NQR line leaves out the hyperfine field of that order, which would split it.", "The remaining notes are on the crystal's structure and ground state.", "The ground state's moments on plutonium are the spins alone, without the orbital moments that spin–orbit coupling brings. The real moments on plutonium, and their order, may be quite different, or they may vanish.", "The magnetic order is undecided, since the lowest states are too close to rank with confidence.", "A distortion to a lower symmetry strains the crystal by up to 0.2% and shifts atoms by up to 0.03 Å, which is averaged out in the structure that is given."]}, "run_times": {"this_property": ["r²SCAN single point with electric field gradients (18 atoms, 147 k-points, spin-polarised): 52 s on 16 vCPUs (Intel Xeon).", "r²SCAN single point (18 atoms, 147 k-points, spin-polarised): 38 s on 16 vCPUs (AMD EPYC).", "Together these used 24 vCPU-minutes."]}}